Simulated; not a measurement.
{"formula": "TaNb3C2As2", "space_group": "P3m1", "property": "plasma frequency and Fermi velocity", "method": {"name": "r²SCAN", "program": "The DFT code and BoltzTraP2 26.3.1", "known_error": "In our tests on 28 metals, its plasma frequencies missed the measured ones by 13% in the median and were mostly too high, most of all in the magnets Fe and FeSn, at 1.7 and 2.6 times the measured."}, "notes": ["BoltzTraP2 interpolated the bands from 216 irreducible k-points. The sums over the Fermi surface are at 300 K, without spin–orbit coupling. The plasma frequency is Drude's, unscreened. All electrons are taken to have one mean free path λ, which isn't calculated. Correlations that make electrons heavier are left out."], "values": {"plasma_frequency_eV": 5.16, "rms_fermi_velocity_1e5_m_per_s": 6.79, "resistivity_times_mean_free_path_1e-16_ohm_m2": 12.9, "lowest_plasma_frequency_eV": 4.92, "highest_plasma_frequency_eV": 5.6, "resistivity_times_mean_free_path_along_best_axis_1e-16_ohm_m2": 11.5, "resistivity_times_mean_free_path_along_worst_axis_1e-16_ohm_m2": 13.8}, "structure": {"cell": {"a": 3.34, "c": 11.866}, "sites": [["Ta", "1a", 0, 0, 0], ["Nb", "1a", 0, 0, 0.3113], ["Nb", "1b", "1/3", "2/3", 0.5001], ["Nb", "1b", "1/3", "2/3", 0.8119], ["C", "1c", "2/3", "1/3", 0.4056], ["C", "1c", "2/3", "1/3", 0.9084], ["As", "1a", 0, 0, 0.656], ["As", "1b", "1/3", "2/3", 0.1548]], "relaxed_in": "r²SCAN", "starting_structure": "a calculated one from the Open Quantum Materials Database"}, "ground_state": {"method": "r²SCAN", "program": "dft", "energy_above_hull_meV_per_atom": 24, "magnetic_order": "none"}, "notes_on_the_results": {"notes": ["The plasma frequency is 4.92 eV in the ab plane and 5.60 along c, with a root mean square of 5.16. On their own k-mesh, these sums have 0.32 states per eV and atom at the Fermi level.", "The resistivity times λ is 13.8 × 10⁻¹⁶ Ω m² in the ab plane and 11.5 along c, with a harmonic mean of 12.9."]}, "run_times": {"this_property": ["r²SCAN single point with band energies (8 atoms, 576 k-points, bands at 88 k-points): 22 s on 4 vCPUs (AMD EPYC).", "r²SCAN single point with band energies, 2 runs (8 atoms, 576 k-points): 12 s (bands at 216 k-points) and 15 s (bands at 320 k-points) on 16 vCPUs (AMD EPYC).", "BoltzTraP2, band interpolation and Boltzmann transport, 2 runs (8 atoms): 6 s (4 bands, 88 irreducible k-points) and 8 s (5 bands, 216 irreducible k-points) on 4 vCPUs.", "Together these used 9.6 vCPU-minutes."]}}